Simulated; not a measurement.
{"material": "amorphous C₄₄H₃₄Si₂₂ at 2.087 g/cm³", "family": "covalent amorphous films", "design": {"base": "C", "second": "H", "second_percent": 34, "third": "Si", "third_percent": 22, "fourth": null, "fourth_percent": 0, "packing": 88}, "nominal_atomic_percent": {"C": 44.0, "H": 34.0, "Si": 22.0}, "method": "One cell of this glass, which learned potentials quenched from the melt and DFT then relaxed. One cell's values scatter about the glass's. Springs hindered gas molecules from forming while it was hot, and where there is Si they also hinder any O from bonding to C or H. The density is an input. So fast a quench leaves far more dangling bonds than a real film has, and the composition may really crystallise or unmix. VASP then calculated the cells in r²SCAN+rVV10 at one k-point, without spin. A cell counts as relaxed if no force is over 0.15 eV/Å. A learned potential proposes how the ions follow a strain or a field, and directions in which it slides are pinned. That can leave one cell's modulus a fifth too high. The moduli are Voigt's averages, an upper bound. Neighbours are counted within 0.4 Å of the sum of their covalent radii but not across four-membered rings, and their means are over the atoms other than hydrogen. The mean bond length averages each kind of bond's median, and leaves out bonds to hydrogen. The formation energy is from the elements' crystals and molecules, whose runs had their own cutoff and k-meshes, with no correction. The electrons' responses are plain r²SCAN's. The spectrum is of independent electrons on a finer mesh, with the empty bands raised by HSE06's shift. The index is at 633 nm, from ε∞ in a finite field, with that spectrum's dispersion. A defect's absorption can pull a cell's index below √ε∞.", "check_against_measurements": {"summary": "Against measurements on deposited films, at their measured densities, this method's mean error, and its root-mean-square error in a change, were: Young's modulus 15% high and 31% (9 cases, and 4 with no value); index 31% high and 76% (10 cases, and 7 with no value); dielectric constant κ 4% low and 23% (13 cases, and 1 with no value). Over amorphous materials of all sorts, they were 1% high and 2% for 50 bond lengths, and 1% high and 13% for 53 coordination numbers. The index did no better than predicting no change. No formation energy or thermal conductivity was compared.", "properties": {"Young's modulus": {"bar": "missed, with an error in a change of 31%, against a bar of 22% and 143% for predicting no change", "least_change_taken_as_resolved": "37%"}, "dielectric constant κ": {"bar": "missed, with an error in a change of 23%, against a bar of 15% and 40% for predicting no change", "least_change_taken_as_resolved": "27%"}, "mean bond length": {"bar": "missed, with an error in a change of 2.7% among films, against a bar of 2% and 22% for predicting no change", "least_change_taken_as_resolved": "4%"}, "mean coordination number": {"bar": "missed, with an error in a change of 13% (15% among films), against a bar of 10% and 69% for predicting no change", "least_change_taken_as_resolved": "17%"}}, "failed": {"refractive index": "an error in a change of 76%, against a bar of 3.5% and 18% for predicting no change"}}, "atoms_in_the_cell": {"C": 57, "H": 44, "Si": 28}, "density_g_per_cm3": 2.087, "youngs_modulus_gpa": 142.453, "mean_coordination": 3.929, "mean_bond_length_angstrom": 1.81, "formation_energy_ev_per_atom": 0.097, "pressure_gpa": 0.232, "bulk_modulus_gpa": 82.939, "shear_modulus_gpa": 58.684, "hse06_gap_between_levels_at_gamma_ev": 0.102, "failures": ["It gave no response to a field. Its gap in r²SCAN is under 0.25 eV, which is too narrow for a finite field."], "structure_from_the_learned_potential": {"cubic_cell_side_angstrom": 10.643, "positions_angstrom": {"C": [[5.203, 4.608, 10.161], [6.151, 7.436, 1.122], [7.78, 8.729, 3.077], [3.028, 8.185, 4.812], [10.458, 4.611, 2.815], [8.542, 0.961, 8.855], [9.905, 7.61, 3.751], [7.456, 2.128, 5.694], [5.971, 1.672, 7.859], [2.948, 5.908, 2.913], [8.346, 9.926, 3.386], [4.87, 9.846, 6.186], [4.726, 1.141, 9.969], [7.12, 10.364, 6.669], [9.718, 0.404, 0.831], [2.058, 4.139, 6.666], [10.072, 2.748, 6.864], [3.667, 7.821, 0.858], [1.095, 3.86, 2.237], [1.978, 6.803, 2.428], [0.887, 2.458, 1.692], [5.099, 0.664, 5.75], [8.364, 7.395, 3.373], [10.4, 10.173, 7.457], [8.419, 6.276, 10.599], [0.728, 6.38, 8.961], [7.302, 4.735, 2.192], [0.723, 2.12, 9.213], [10.474, 9.1, 3.859], [5.966, 9.485, 7.19], [8.938, 5.142, 5.607], [4.367, 5.91, 2.324], [8.885, 3.216, 0.267], [7.355, 2.706, 0.087], [1.696, 4.863, 5.261], [8.394, 7.975, 6.907], [4.724, 5.928, 5.345], [5.127, 2.348, 3.301], [5.342, 0.637, 8.724], [2.464, 8.055, 1.801], [7.76, 4.094, 8.322], [10.458, 2.589, 5.371], [5.454, 9.968, 8.493], [4.149, 3.391, 3.949], [6.948, 10.578, 1.008], [6.848, 4.659, 3.667], [9.402, 10.123, 4.4], [4.805, 7.065, 1.475], [4.966, 9.534, 3.184], [2.746, 0.334, 3.716], [6.488, 1.118, 6.479], [8.391, 2.186, 3.051], [6.106, 6.822, 8.569], [10.632, 5.079, 8.925], [5.883, 6.989, 5.395], [8.305, 8.892, 9.484], [5.131, 2.561, 1.787]], "H": [[4.31, 1.279, 6.197], [2.568, 8.724, 5.641], [2.082, 0.465, 4.573], [4.119, 2.029, 9.795], [1.664, 8.559, 1.252], [10.482, 10.322, 1.107], [0.542, 6.966, 9.866], [8.993, 7.266, 7.478], [0.695, 9.036, 4.517], [1.864, 2.083, 1.357], [4.973, 9.276, 9.177], [4.026, 8.771, 0.454], [2.835, 4.723, 7.162], [5.052, 7.057, 8.757], [2.377, 0.962, 2.908], [3.895, 9.74, 6.66], [1.697, 1.63, 9.321], [9.29, 8.42, 9.552], [4.065, 0.392, 10.421], [8.773, 7.981, 5.89], [4.608, 5.495, 10.359], [5.242, 2.464, 7.661], [5.196, 4.482, 7.531], [0.497, 7.048, 8.116], [0.793, 2.115, 5.223], [9.355, 5.753, 6.415], [0.179, 9.452, 2.888], [10.065, 7.186, 4.744], [9.341, 6.846, 10.54], [4.477, 3.821, 9.947], [3.293, 7.257, 10.629], [9.113, 9.708, 5.354], [4.777, 5.186, 6.139], [1.489, 4.462, 1.407], [0.348, 9.633, 8.206], [1.812, 6.224, 8.913], [0.198, 9.948, 6.489], [4.094, 2.631, 1.441], [7.287, 10.002, 5.647], [0.572, 1.782, 2.488], [4.345, 5.039, 1.632], [2.532, 3.173, 6.449], [10.407, 7.049, 1.239], [4.085, 3.204, 5.027]], "Si": [[6.133, 4.965, 8.563], [10.149, 1.273, 8.054], [8.892, 3.725, 2.074], [7.695, 6.439, 1.684], [6.882, 2.786, 4.028], [7.162, 7.49, 9.952], [6.057, 1.425, 0.638], [8.421, 3.607, 6.658], [0.158, 6.486, 2.533], [5.097, 5.006, 3.817], [9.104, 1.484, 4.665], [6.338, 9.132, 2.005], [7.407, 2.346, 8.908], [3.085, 9.201, 3.24], [8.363, 10.501, 10.314], [0.655, 3.682, 7.984], [6.204, 3.885, 0.916], [4.624, 0.648, 3.926], [9.016, 4.723, 9.679], [7.567, 6.104, 4.641], [10.489, 4.406, 4.724], [4.925, 8.56, 4.826], [2.443, 4.16, 3.565], [6.573, 7.704, 7.018], [8.327, 0.596, 2.113], [10.385, 2.059, 0.203], [8.558, 9.727, 7.732], [2.92, 6.361, 4.873]]}}, "structure_relaxed_by_dft": {"cubic_cell_side_angstrom": 10.643, "positions_angstrom": {"C": [[5.179, 4.618, 10.168], [6.184, 7.431, 1.108], [7.812, 8.726, 3.052], [3.034, 8.165, 4.781], [10.474, 4.62, 2.819], [8.543, 0.969, 8.856], [9.921, 7.626, 3.776], [7.451, 2.111, 5.702], [5.944, 1.663, 7.871], [2.974, 5.88, 2.842], [8.331, 9.931, 3.407], [4.851, 9.829, 6.194], [4.707, 1.134, 9.989], [7.097, 10.358, 6.668], [9.71, 0.404, 0.845], [2.076, 4.122, 6.686], [10.072, 2.752, 6.875], [3.69, 7.824, 0.826], [1.101, 3.844, 2.244], [2.021, 6.795, 2.422], [0.87, 2.435, 1.731], [5.079, 0.664, 5.765], [8.391, 7.388, 3.361], [10.409, 10.171, 7.483], [8.43, 6.275, 10.604], [0.685, 6.437, 8.832], [7.308, 4.731, 2.204], [0.741, 2.131, 9.23], [10.482, 9.112, 3.868], [5.945, 9.481, 7.199], [8.936, 5.128, 5.613], [4.409, 5.964, 2.354], [8.889, 3.231, 0.26], [7.344, 2.727, 0.086], [1.706, 4.843, 5.282], [8.398, 7.958, 6.896], [4.709, 5.926, 5.382], [5.13, 2.347, 3.302], [5.298, 0.624, 8.737], [2.478, 8.052, 1.767], [7.744, 4.096, 8.326], [10.465, 2.587, 5.37], [5.431, 9.955, 8.514], [4.163, 3.384, 3.975], [6.945, 10.597, 1.007], [6.866, 4.661, 3.688], [9.402, 10.129, 4.41], [4.836, 7.087, 1.462], [4.967, 9.525, 3.175], [2.74, 0.339, 3.652], [6.456, 1.11, 6.487], [8.398, 2.199, 3.058], [6.094, 6.807, 8.571], [10.63, 5.101, 8.902], [5.893, 6.985, 5.398], [8.277, 8.901, 9.477], [5.112, 2.578, 1.796]], "H": [[4.279, 1.275, 6.211], [2.59, 8.678, 5.639], [1.995, 0.544, 4.424], [4.074, 2.011, 9.817], [1.666, 8.532, 1.206], [10.492, 10.343, 1.143], [0.42, 7.121, 9.654], [8.989, 7.241, 7.472], [0.705, 9.052, 4.531], [1.839, 2.035, 1.393], [4.972, 9.246, 9.202], [4.042, 8.775, 0.414], [2.848, 4.711, 7.197], [5.037, 7.058, 8.756], [2.489, 0.935, 2.77], [3.866, 9.727, 6.662], [1.718, 1.646, 9.353], [9.266, 8.432, 9.567], [4.07, 0.377, 10.475], [8.756, 7.947, 5.866], [4.552, 5.496, 10.333], [5.208, 2.455, 7.665], [5.176, 4.45, 7.531], [0.489, 7.001, 7.901], [0.802, 2.107, 5.231], [9.369, 5.708, 6.442], [0.187, 9.464, 2.893], [10.078, 7.204, 4.775], [9.359, 6.838, 10.537], [4.48, 3.793, 9.981], [3.328, 7.233, 10.607], [9.118, 9.717, 5.372], [4.751, 5.207, 6.199], [1.499, 4.417, 1.389], [0.319, 9.637, 8.272], [1.784, 6.335, 8.88], [0.242, 9.925, 6.532], [4.065, 2.625, 1.452], [7.268, 9.999, 5.638], [0.531, 1.773, 2.537], [4.463, 5.097, 1.656], [2.562, 3.157, 6.471], [10.486, 7.046, 1.228], [4.097, 3.205, 5.06]], "Si": [[6.11, 4.947, 8.568], [10.155, 1.277, 8.071], [8.898, 3.725, 2.069], [7.716, 6.425, 1.69], [6.897, 2.783, 4.029], [7.165, 7.487, 9.946], [6.053, 1.447, 0.636], [8.407, 3.591, 6.666], [0.175, 6.5, 2.56], [5.117, 5.013, 3.846], [9.104, 1.484, 4.679], [6.351, 9.156, 1.995], [7.387, 2.344, 8.911], [3.081, 9.201, 3.222], [8.355, 10.513, 10.314], [0.66, 3.675, 7.998], [6.196, 3.905, 0.927], [4.617, 0.647, 3.932], [9.012, 4.723, 9.673], [7.587, 6.116, 4.652], [10.487, 4.395, 4.731], [4.93, 8.548, 4.825], [2.471, 4.143, 3.567], [6.575, 7.701, 7.036], [8.324, 0.609, 2.121], [10.381, 2.064, 0.215], [8.546, 9.734, 7.729], [2.901, 6.344, 4.91]]}}, "run_times": ["melt and quenches on learned NEPs in LAMMPS, and an anneal on PET-MAD-S 1.6, 6 runs (129 to 130 atoms): 8,143 to 8,435 s each on 4 vCPUs (AMD EPYC).", "r²SCAN+rVV10 relaxation in VASP, 6 runs (129 to 130 atoms): 308 to 1,009 s each on 16 vCPUs (AMD EPYC, Intel Xeon).", "r²SCAN response to a field in VASP, with no result, 3 runs: 56 to 106 s each on 16 vCPUs (AMD EPYC, Intel Xeon).", "r²SCAN+rVV10 elastic constants in VASP, 6 runs (129 to 130 atoms): 1,035 to 1,290 s each on 16 vCPUs (AMD EPYC).", "HSE06 levels in VASP, 4 runs (129 to 130 atoms): 98 to 900 s each on 16 vCPUs (AMD EPYC).", "r²SCAN optical spectrum in VASP, 4 runs (129 to 130 atoms): 456 to 1,148 s each on 16 vCPUs (AMD EPYC, Intel Xeon).", "r²SCAN response to a field in VASP (129 atoms): 1,189 s on 16 vCPUs (AMD EPYC).", "r²SCAN+rVV10 force constants in VASP (129 atoms): 885 s on 16 vCPUs (AMD EPYC)."]}